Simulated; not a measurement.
{"formula": "CsErZnSe3", "space_group": "Cmcm", "property": "electric field gradients and quadrupole couplings", "method": {"name": "r²SCAN+rVV10", "program": "our DFT code", "known_error": "In our tests on 74 crystals, 83 quadrupole couplings of various elements lay typically 10% from the measured ones, and within 25% four times in five, though small ones can be far off."}, "notes": ["The gradients are for atoms at rest. Vzz is the tensor's principal value of largest size. A coupling is the size of eQVzz/h, for the isotope's tabulated quadrupole moment Q (Stone, IAEA, INDC(NDS)-0833, 2021). A site's number counts its element's sites in the structure's order.", "Any hyperfine field from the 4f moments of Er is left out.", "The remaining notes are on the crystal's structure and ground state.", "Er is calculated as trivalent, with its 4f electrons held in the core, so their moment and levels are left out. Its PAW file is pslibrary's, regenerated with an added f projector that was set by agreement with VASP.", "The gap in r²SCAN+rVV10 is usually too narrow, but the 4f levels that are left out, above all Pr's and Tb's, can really lie inside a wide gap, and make the real one narrower still."], "structure": {"cell": {"a": 4.092, "b": 15.799, "c": 10.8}, "sites": [["Cs", "4c", 0, 0.2587, 0.25], ["Er", "4a", 0, 0, 0], ["Zn", "4c", 0, 0.5407, 0.25], ["Se", "4c", 0, 0.946, 0.25], ["Se", "8f", 0, 0.3817, 0.5564]], "relaxed_in": "r²SCAN+rVV10", "starting_structure": "a measured one from the Crystallography Open Database"}, "values": {"sites": {"Cs": {"Vzz_1e21_V_per_m2": 6.06, "asymmetry": 0.41, "isotope": "133Cs", "quadrupole_coupling_size_MHz": 0.503, "highest_NQR_line_MHz": 0.106}, "Er": {"Vzz_1e21_V_per_m2": null}, "Zn": {"Vzz_1e21_V_per_m2": -3.68, "asymmetry": 0.2, "Vzz_axis": "along c", "isotope": "67Zn", "quadrupole_coupling_size_MHz": 10.9, "highest_NQR_line_MHz": 3.23}, "Se1": {"Vzz_1e21_V_per_m2": 10.8, "asymmetry": 0.63}, "Se2": {"Vzz_1e21_V_per_m2": 15.4, "asymmetry": 0.01}}}, "ground_state": {"method": "r²SCAN+rVV10", "program": "our DFT code", "energy_above_hull_meV_per_atom": 0, "magnetic_order_without_4f_moments": "none"}, "notes_on_the_results": {"notes": ["In 10²¹ V/m², Vzz comes out as +6.4 (asymmetry 0.20) at Er. That isn't given as a value, since the 4f electrons are frozen as a round shell, which leaves out their own gradient."]}, "run_times": {"this_property": ["Our DFT code, r²SCAN+rVV10 single point with electric field gradients (12 atoms, 120 k-points): 35 s on 4 vCPUs (AMD EPYC)."]}}